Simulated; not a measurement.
{"formula": "La3Rh4Ge4", "space_group": "Immm", "property": "vacancy", "of": {"defect": "Ge vacancy", "site": ["Ge", "4i", 0, 0, 0.4506], "charge": 0}, "method": {"name": "r²SCAN supercell, relaxed in a fixed cell", "program": "dft", "known_error": "In 25 pure metals the vacancy's energy was 0.3 eV from the measured one on average and up to 1.1 eV off; no alloy or metallic compound was checked, and of magnetic compounds only two oxides, whose O vacancies were 0.3 and 0.9 eV too high."}, "notes": ["It is in a supercell of 55 atoms that repeats every 9.4 Å.", "In the compound the chemical potential of Ge is at most its element's, and wherever it is lower, the vacancy costs less by as much.", "An element's sites are numbered in the order in which the structure lists them."], "structure": {"cell": {"a": 4.19, "b": 4.246, "c": 25.354}, "sites": [["La", "2a", 0, 0, 0], ["La", "4j", 0.5, 0, 0.3556], ["Rh", "4i", 0, 0, 0.2498], ["Rh", "4j", 0.5, 0, 0.1006], ["Ge", "4i", 0, 0, 0.4506], ["Ge", "4j", 0.5, 0, 0.1989]], "relaxed_in": "r²SCAN", "starting_structure": "a calculated one from the Materials Project"}, "values": {"formation_energy_with_its_atom_put_in_its_element_eV": 2.24, "the_same_with_no_atom_moved_eV": 2.36, "element_as": "Ge (space group Fd-3m)", "change_of_net_moment_muB": 0.0}, "ground_state": {"method": "r²SCAN", "program": "dft", "energy_above_hull_meV_per_atom": 0, "magnetic_order": "none"}, "notes_on_the_results": {"notes": ["Of the sites that DFT relaxed, the cheapest is Ge1.", "Relaxing moves the nearest atoms: 2 Rh by 0.09 Å outwards; 1 Ge by 0.10 Å inwards.", "A learned potential (PET-OMat) gave DFT its first guesses, and found no other low minimum by pushing the atoms around this vacancy. Also relaxed: Ge2, 1.14 eV higher (its largest move is Rh's 0.22 Å). That comparison is only on the relaxation's coarser k-points."]}, "run_times": {"this_property": ["The learned potential PET-OMat, relaxations of a supercell with a vacancy (54 atoms, 2 defect positions): 37 s on 16 vCPUs (AMD EPYC).", "r²SCAN relaxation in a fixed cell, 3 runs (18 k-points): from 2.4 min (55 atoms, 4 steps) to 2.6 min (54 atoms, 6 steps) on 16 vCPUs (Intel Xeon), summing to 7.3 min.", "r²SCAN single point, 8 runs: from 65 s (54 atoms, 18 k-points) to 8.5 min (54 atoms, 144 k-points) on 16 vCPUs (Intel Xeon), summing to 23 min.", "r²SCAN single point (11 atoms, 90 k-points): 31 s on 4 vCPUs (Intel Xeon).", "Together these used 8.3 vCPU-hours.", "Its runs, timed or not, include those on the perfect crystal, but not any shared ones behind its element's energy."]}}